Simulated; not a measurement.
{"formula": "Li2FeScO4", "space_group": "Imma", "property": "refractive index and optical absorption", "method": {"name": "r²SCAN+U by independent particles, moved to HSE06's gap, without excitons, local fields, phonons or spin–orbit coupling", "program": "dft", "known_error": "We have no test on magnets, and in our tests on 54 other crystals with direct gaps over 1.2 eV, it missed the refractive index measured below the gap by 3% on average."}, "notes": ["In a magnet one shift for all transitions is crude, and those within an ion's own shell, which colour many such crystals, are missing.", "The onsets share the error of HSE06's gap. In our tests on 44 magnetic insulators of 3d metals, HSE06 missed the measured gap, mostly an edge of absorption, by 0.7 eV on average, and was usually too wide.", "The remaining notes are on the crystal's structure and ground state.", "In our tests on oxides, the gap in r²SCAN with a U missed measured ones by 0.5 eV on average, and was about as often too wide as too narrow.", "r²SCAN+U can choose the wrong magnetic order, or give one to a crystal that really has none."], "structure": {"cell": {"a": 5.966, "b": 6.103, "c": 8.48}, "sites": [["Li", "4a", 0, 0, 0], ["Li", "4c", 0.25, 0.25, 0.25], ["Fe", "4d", 0.25, 0.25, 0.75], ["Sc", "4b", 0, 0, 0.5], ["O", "8h", 0, 0.0182, 0.7471], ["O", "8i", 0.2397, 0.25, 0.5081]], "relaxed_in": "r²SCAN+U (U = 2.5 eV on Fe)", "starting_structure": "a calculated one, made by putting other elements into a structure from the Materials Project or the Crystallography Open Database and relaxing it with the learned potential PET-OMat"}, "values": {"refractive_index_at_long_wavelengths": 2.01, "electronic_permittivity": 4.02, "refractive_index_at_589_nm": 2.07, "refractive_index_at_589_nm_by_polarisation": {"along a": 2.09, "along b": 2.05, "along c": 2.07}, "birefringence_at_long_wavelengths": 0.025, "birefringence_at_589_nm": 0.039, "abbe_number": 22, "onset_of_direct_absorption_at_1_per_μm_eV": 3.72, "onset_above_band_gap_eV": 0.65, "onset_of_direct_absorption_at_10_per_μm_eV": 4.39, "direct_absorption_at_589_nm_per_μm": 0, "efficiency_of_an_ideal_solar_cell_0.5_μm_thick_by_direct_absorption_percent": 1.0}, "ground_state": {"method": "r²SCAN+U", "program": "dft", "energy_above_hull_meV_per_atom": 47, "magnetic_order": "antiferromagnetic"}, "notes_on_the_results": {"notes": ["Every transition is moved up by 0.94 eV, which makes the least direct gap 3.07 eV, as in HSE06. That is also its band gap.", "The transition across r²SCAN+U's least direct gap is forbidden or nearly so: its Kane energy 2|p|²/m is under 0.01 eV. The first transition at that point whose mean Kane energy is 1 eV or more lies 2.32 eV higher.", "Direct absorption that is under 1 per μm, but can still matter in a thick piece, begins at the least direct gap of 3.07 eV.", "Some polarisation reaches 1 per μm at 3.66 eV, and at 3.85 eV all of them do, a spread of 0.19 eV. By axis, it is first reached at 3.72 eV along a, 3.66 eV along b and 3.72 eV along c.", "Up to 10 eV, the mean ε₂, smoothed by 0.1 eV, has peaks of 3.2 at 4.8 eV, 3.2 at 5.5 eV, 3.6 at 6.7 eV and 2.8 at 7.7 eV.", "Sunlight (AM1.5G) offers 1.5 mA/cm² above the band gap of 3.07 eV, of which a film 500 nm thick on a mirror, with no reflection at its front, absorbs 0.4. With only the radiative loss of a perfect absorber with that gap, a film's efficiency would be 1.0%."]}, "run_times": {"this_property": ["HSE06 single point with band energies (32 atoms, 24 k-points, bands at 5 k-points, spin-polarised): 85 s on 16 vCPUs (Intel Xeon).", "r²SCAN+U single point with independent-particle optics (32 atoms, 144 k-points, 72-point k-mesh for the optics, 231 bands, k·p interpolation between the k-points, spin-polarised): 2.7 min on 16 vCPUs (Intel Xeon).", "r²SCAN+U single point with independent-particle optics (32 atoms, 144 k-points, 1 k-point for the optics, 82 empty bands, spin-polarised): 76 s on 16 vCPUs (Intel Xeon).", "Together these used 86 vCPU-minutes."]}}